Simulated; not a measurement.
{"formula": "Zr4GaGeC2", "space_group": "P-6m2", "property": "relaxed structure and formation energy", "method": {"name": "r²SCAN", "program": "dft", "known_error": "On alloys and other crystals with few anions or none in our tests, it missed measured formation enthalpies by 0.05 eV per atom and volumes by 1.5% on average. Its competing phases and elements may have used any of our builds. Put on one zero, their energies agreed within 0.13 meV per atom in nine of ten, but about one magnetic run in fifty ended in another state."}, "notes": ["A learned potential took the relaxation's first steps, and DFT finished it. No distortion of lower symmetry was looked for, except any that an order of spins or orbitals brings, so the crystal may be unstable against one.", "The hull is built from a list of measured and predicted phases of these elements, in the same method. Most of those were relaxed by a learned potential and then loosely by DFT, which in a few left the potential's cell as it was.", "In our tests the cohesive energies of 22 transition metals missed by 0.4 eV per atom on average, and a compound carries its elements' errors in proportion.", "The states at the Fermi level are averaged over about 0.1 eV.", "A label such as Zr1 counts that element's sites, in the structure's order.", "Our list of phases has no other structure of this formula, so none was compared."], "structure": {"cell": {"a": 3.339, "c": 13.904}, "sites": [["Zr", "2g", 0, 0, 0.344], ["Zr", "2h", "1/3", "2/3", 0.162], ["Ga", "1a", 0, 0, 0], ["Ge", "1d", "1/3", "2/3", 0.5], ["C", "2i", "2/3", "1/3", 0.2528]], "relaxed_in": "r²SCAN", "before_relaxation": {"source": "a calculated one from the Open Quantum Materials Database", "space_group": "P-6m2", "cell": {"a": 3.34, "c": 14.008}, "sites": [["Zr", "2g", 0, 0, 0.3431], ["Zr", "2h", "1/3", "2/3", 0.1618], ["Ga", "1a", 0, 0, 0], ["Ge", "1d", "1/3", "2/3", 0.5], ["C", "2i", "2/3", "1/3", 0.2519]]}}, "values": {"formation_energy_eV_per_atom": -0.868, "energy_above_hull_meV_per_atom": 61, "cohesive_energy_eV_per_atom": 6.46, "band_gap_eV": 0.0, "states_at_fermi_level_per_eV_per_atom": 0.32, "unenhanced_sommerfeld_coefficient_mJ_per_K2_per_mol_of_atoms": 0.76, "density_g_per_cm3": 6.57, "volume_Å3_per_atom": 16.78, "magnetic_order": "none", "dimensions_of_bonding": 3, "is_polar": false, "nearest_neighbours_Å": {"Zr–C": 2.3, "Zr–Ge": 2.9, "Zr–Ga": 2.97}, "neighbours": {"Zr1": "3 C at 2.31 Å, 3 Ge at 2.90 Å and 9 Zr (3 at 3.18 and 6 at 3.34 Å)", "Zr2": "3 C at 2.30 Å, 3 Ga at 2.97 Å and 9 Zr (3 at 3.18 and 6 at 3.34 Å)", "Ga": "6 Zr at 2.97 Å and 6 Ga at 3.34 Å [anticuboctahedron]", "Ge": "6 Zr at 2.90 Å [distorted trigonal prism]", "C": "6 Zr (3 at 2.30 and 3 at 2.31 Å) [CZr₆ octahedron]"}, "shortest_distances_of_other_pairs_Å": {"Ge–Ge": 3.34}, "lowest_mixture_of_other_formulas": [{"formula": "ZrC", "space_group": "Fm-3m", "share_of_atoms": 0.5, "formation_energy_eV_per_atom": -1.003, "structure_is_from": "the Materials Project"}, {"formula": "Zr2GaGe", "space_group": "P2_1/m", "share_of_atoms": 0.5, "formation_energy_eV_per_atom": -0.855, "structure_is_from": "Alexandria"}], "energy_above_that_mixture_meV_per_atom": 61}, "notes_on_the_results": {"notes": ["Through its 3 C, each Zr shares edges with 3 Zr, and corners with 9 Zr (Zr–C–Zr 93 to 180°). That count leaves out Ga and Ge.", "The formation energy is relative to ω-Zr (lower in r²SCAN than its usual form), α-Ga, diamond Ge and graphite.", "No lower state came from starting with parallel spins."]}, "run_times": {"relaxation_and_ground_state": ["The learned potential PET-MAD, first guess at the structure, which DFT may not use (8 atoms): 14 s on 4 vCPUs (AMD EPYC).", "r²SCAN single point, 5 runs (8 atoms): from 10 s (98 k-points, spin-polarised) to 32 s (900 k-points) on 4 vCPUs, summing to 93 s.", "r²SCAN relaxation (8 atoms, 363 k-points, 4 steps): 16 s on 4 vCPUs (AMD EPYC).", "r²SCAN relaxation (8 atoms, 900 k-points, 4 steps): 13 s on 16 vCPUs (AMD EPYC).", "r²SCAN single point with band energies (8 atoms, 432 k-points, bands at 150 k-points): 45 s on 4 vCPUs (Intel Xeon).", "Together these used 15 vCPU-minutes."]}}